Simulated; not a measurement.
{"material": "amorphous SiO₂/largely crystalline HfO₂ with an oxide layer of 75% Tb and 25% Y", "family": "dipole layers between amorphous silica and largely crystalline hafnia", "design": {"dopant": "Tb", "codopant": "Y", "share": 25}, "added_cations_1e14_per_cm2": {"Tb": 5.44, "Y": 1.81}, "method": "Learned potentials made this structure. NEP89 quenched the two films, and PET-MAD relaxed them, and then, with every mass set to 25 u, melted the middle of the stack at 5000 K, held it at 3200 K for 4.5 ps, cooled it to 1400 K in 9 ps and then to 100 K, and relaxed it. r²SCAN in our DFT code at 500 eV (PAW, Γ point, dipole correction) then relaxed it for up to 12 steps, towards 0.12 eV/Å. Atoms tagged 0 stayed where the potentials put them, and those tagged 2 moved as one body. The undoped stacks' and crystalline oxides' values were calculated beforehand in our DFT code, with the same PAW files. A threshold shift is the vacuum step of a blank, which is the same stack with a layer of HfO₂, less this stack's. The learned potential is poor for open 4f shells, so it melted Y in place of Tb, and only the DFT relaxation tells the two apart. There Tb is trivalent, with its 4f electrons held in the core, so their levels are left out of the gap.", "check_against_measurements": "This method missed its check: for six elements, differences between mean shifts were 0.32 V off, where 0.25 was allowed and predicting no change gives 0.44. That supports a large change's direction, and not its size. The other quantities are unchecked. No measured shift was compared for Tb. Measured with Y alone, in other stacks: −0.14 V for 0.1 nm of its oxide, and −0.22 V for 0.7 nm (Zheng et al., IEEE Transactions on Electron Devices, 2022).", "limits": "There is no silicon channel, gate metal or fixed charge, and the layer was put at the interface by hand. The potentials have no explicit long-range electrostatics. PET-MAD's energies favour large dipoles more than r²SCAN's do, so it probably exaggerates differences between layers. The slab's free faces can set its gap. The melt's height is fixed by an assumed volume for each oxide, which the added thickness mostly repeats.", "note": "This is one small glass. Its step scatters from glass to glass by 0.6 to 1.2 V, depending on the layer, so only the mean of many is a prediction. A state's shares are as our DFT code divides it among the atoms, and another division would give other shares.", "caution": "Some of these results are doubtful; see the notes after them.", "zero_of_the_shifts": "The blank only adds HfO₂ to HfO₂, which should shift nothing, yet its vacuum step lies 0.26 ± 0.05 V from that of the stack with no layer, for an unknown cause. So the zero of these shifts is unsure by about that much, and those from the blank were mostly more negative than the measured ones.", "threshold_shift_of_all_cells_V": {"mean": -0.45, "standard_error": 0.07, "cells": 126, "mean_from_the_stack_with_no_layer": -0.193}, "r2SCAN": {"vacuum_step_hafnia_less_silica_eV": -1.086, "slab_gap_eV": 4.164, "highest_filled_state_shares": {"O": 0.95, "Si": 0.0, "Hf": 0.01, "Y": 0.01, "Tb": 0.03}, "lowest_empty_state_shares": {"O": 0.52, "Si": 0.01, "Hf": 0.32, "Y": 0.04, "Tb": 0.11}, "threshold_shift_V": -0.604, "largest_force_left_eV_per_angstrom": 0.068, "dopants": {"Tb": {"effective_coordination_number": 4.92, "oxygen_bond_angstrom": 2.236, "share_of_its_oxygens_on_Si": 0.26, "share_of_its_oxygens_on_Hf": 0.65}, "Y": {"effective_coordination_number": 5.16, "oxygen_bond_angstrom": 2.245, "share_of_its_oxygens_on_Si": 0.55, "share_of_its_oxygens_on_Hf": 0.55}}, "Si_O_Si_bridges": 44, "oxygens_on_one_Si": 8, "O_O_bonds": 0}, "structure_from_the_learned_potentials": {"cell_angstrom": [10.5, 10.5, 29.0], "elements": "O O O O O O O O O Si O O Si Si O Si Si Si O O O O O O O Si O O O O O Si O O O O O O O O O O Si Si Si O Si O O O Si O O O Si Si O O Si Si Si O Si O Si Si O O Si O Si Si O Hf O O O O O O O Hf Hf O O O Hf Hf O Hf O O O Hf Hf O Hf O O O Hf O O O O O O Hf O O O O Hf O O Hf O Hf Hf O O O O Hf O Hf O O O O O Hf O Hf Hf O Hf Hf O Hf O Hf O O O O Y Y O Tb Tb O O O O Tb O O Tb O O O Tb Tb", "tags": "10010001001010111010110111011000110111100011001000000010111011111011000022212112122111212112221111111212121121222111112212211211122222122122212211111111111111111111", "positions_angstrom": [[2.853, 2.777, 10.067], [7.977, 2.748, 6.797], [0.426, 9.484, 7.379], [0.233, 9.688, 12.046], [2.584, 2.646, 5.669], [4.185, 0.449, 6.13], [9.515, 9.741, 5.192], [1.847, 5.923, 9.96], [2.039, 4.202, 7.695], [7.746, 1.691, 7.992], [0.879, 0.23, 14.936], [6.371, 1.012, 7.535], [2.624, 1.314, 9.402], [0.568, 9.525, 5.752], [8.818, 5.369, 16.325], [5.365, 5.221, 9.578], [2.329, 6.048, 11.535], [9.56, 9.828, 8.167], [6.742, 10.448, 10.032], [1.297, 8.131, 5.255], [8.482, 5.822, 10.192], [4.076, 0.622, 9.599], [8.597, 4.931, 5.555], [10.113, 7.261, 11.384], [7.596, 2.237, 9.52], [0.301, 0.751, 11.488], [0.085, 3.268, 6.167], [8.074, 6.511, 12.799], [5.871, 6.588, 10.324], [8.351, 9.051, 7.411], [9.152, 0.88, 7.996], [5.559, 10.349, 6.788], [1.014, 1.638, 12.695], [9.868, 4.706, 12.315], [2.138, 6.81, 7.431], [1.315, 0.743, 10.217], [9.69, 9.253, 9.653], [6.793, 1.526, 12.127], [1.478, 6.522, 12.835], [9.245, 4.48, 8.139], [2.243, 1.184, 7.821], [7.773, 6.522, 7.506], [9.14, 5.959, 11.663], [5.076, 7.572, 11.33], [9.147, 3.828, 6.631], [1.614, 5.299, 5.372], [3.666, 3.383, 11.349], [8.038, 7.598, 5.169], [1.598, 0.23, 5.419], [6.657, 4.666, 8.766], [1.607, 3.85, 6.177], [4.051, 5.562, 8.689], [10.165, 6.702, 6.535], [6.602, 9.758, 5.648], [7.577, 1.204, 10.799], [1.216, 6.734, 6.096], [9.243, 1.088, 11.154], [7.914, 8.658, 14.412], [5.249, 9.994, 9.534], [2.69, 1.112, 6.252], [7.493, 8.036, 12.987], [3.692, 6.868, 11.699], [9.661, 8.778, 11.178], [4.689, 8.92, 10.58], [1.815, 1.297, 14.112], [8.066, 5.465, 8.687], [4.929, 4.187, 10.736], [8.186, 8.946, 11.818], [8.619, 6.443, 6.133], [5.19, 9.317, 8.02], [2.451, 5.576, 8.443], [8.099, 9.102, 5.799], [5.419, 3.905, 22.013], [3.949, 7.406, 23.401], [2.653, 2.159, 23.776], [4.145, 3.91, 18.221], [5.096, 9.155, 23.826], [7.145, 5.646, 20.126], [3.385, 5.347, 15.539], [7.948, 3.907, 21.823], [1.317, 7.357, 18.061], [6.535, 5.655, 22.304], [1.284, 2.159, 22.301], [1.457, 2.156, 20.045], [9.713, 4.33, 18.732], [9.575, 2.46, 16.218], [1.286, 9.157, 22.298], [0.02, 5.654, 17.41], [10.347, 2.155, 23.827], [2.745, 0.396, 19.658], [2.695, 8.16, 15.413], [2.654, 9.16, 23.773], [2.652, 5.662, 23.774], [3.949, 0.406, 23.403], [8.024, 3.798, 19.686], [4.118, 7.189, 18.229], [2.692, 3.751, 19.644], [6.566, 0.436, 18.237], [3.966, 2.106, 19.956], [6.026, 6.37, 15.684], [5.373, 9.263, 18.403], [2.699, 7.407, 21.816], [6.841, 7.914, 18.038], [5.094, 5.655, 23.826], [1.406, 9.123, 20.101], [7.903, 5.658, 23.78], [4.03, 0.554, 18.0], [5.373, 2.17, 18.442], [0.169, 3.908, 22.014], [6.669, 9.173, 20.202], [0.17, 7.408, 22.013], [10.347, 9.157, 23.826], [9.2, 7.407, 23.406], [9.149, 2.05, 19.824], [6.641, 2.179, 20.175], [4.294, 7.045, 16.22], [9.2, 9.156, 19.837], [0.003, 9.022, 18.27], [3.948, 3.905, 23.404], [7.949, 0.407, 21.821], [9.329, 7.095, 18.316], [7.905, 2.159, 23.781], [7.95, 7.406, 21.822], [3.268, 3.651, 16.344], [9.992, 8.7, 16.252], [6.536, 2.158, 22.306], [4.891, 9.065, 16.442], [7.35, 1.548, 14.971], [1.964, 5.616, 20.124], [2.698, 0.408, 21.817], [5.421, 0.408, 22.014], [9.201, 0.406, 23.404], [0.17, 0.407, 22.01], [1.284, 5.659, 22.3], [2.646, 7.484, 19.596], [5.095, 2.156, 23.831], [6.537, 9.157, 22.303], [8.057, 0.386, 19.641], [5.423, 7.406, 22.013], [9.199, 3.906, 23.407], [7.904, 9.16, 23.779], [7.895, 7.512, 19.696], [2.696, 3.908, 21.819], [10.346, 5.658, 23.828], [7.003, 3.395, 17.981], [2.579, 4.475, 12.002], [2.959, 10.15, 16.22], [0.961, 4.545, 13.74], [0.643, 5.915, 15.435], [7.864, 7.301, 16.221], [9.093, 0.382, 15.601], [9.273, 0.234, 17.861], [1.463, 0.116, 17.981], [4.084, 2.486, 12.566], [3.91, 9.207, 19.815], [7.693, 3.492, 15.962], [5.896, 7.962, 12.68], [1.95, 2.759, 14.894], [0.036, 2.179, 18.157], [3.288, 0.6, 14.248], [4.904, 2.531, 16.067], [1.628, 3.859, 17.732], [5.456, 1.445, 13.834], [0.829, 7.908, 14.559]]}, "structure_after_r2SCAN": {"cell_angstrom": [10.5, 10.5, 29.0], "elements": "O O O O O O O O O Si O O Si Si O Si Si Si O O O O O O O Si O O O O O Si O O O O O O O O O O Si Si Si O Si O O O Si O O O Si Si O O Si Si Si O Si O Si Si O O Si O Si Si O Hf O O O O O O O Hf Hf O O O Hf Hf O Hf O O O Hf Hf O Hf O O O Hf O O O O O O Hf O O O O Hf O O Hf O Hf Hf O O O O Hf O Hf O O O O O Hf O Hf Hf O Hf Hf O Hf O Hf O O O O Y Y O Tb Tb O O O O Tb O O Tb O O O Tb Tb", "tags": "10010001001010111010110111011000110111100011001000000010111011111011000022212112122111212112221111111212121121222111112212211211122222122122212211111111111111111111", "positions_angstrom": [[2.796, 2.717, 10.011], [7.977, 2.748, 6.797], [0.426, 9.484, 7.379], [0.107, 9.63, 11.954], [2.584, 2.646, 5.669], [4.185, 0.449, 6.13], [9.515, 9.741, 5.192], [1.787, 5.836, 9.927], [2.039, 4.202, 7.695], [7.746, 1.691, 7.992], [0.624, -0.186, 14.69], [6.371, 1.012, 7.535], [2.563, 1.253, 9.394], [0.568, 9.525, 5.752], [8.656, 4.888, 16.008], [5.35, 5.156, 9.578], [2.291, 5.868, 11.487], [9.56, 9.828, 8.167], [6.645, 10.431, 10.032], [1.297, 8.131, 5.255], [8.476, 5.89, 10.164], [4.0, 0.557, 9.631], [8.597, 4.931, 5.555], [10.001, 7.214, 11.569], [7.532, 2.243, 9.499], [0.166, 0.666, 11.366], [0.085, 3.268, 6.167], [7.882, 6.41, 12.751], [5.82, 6.497, 10.387], [8.351, 9.051, 7.411], [9.152, 0.88, 7.996], [5.559, 10.349, 6.788], [0.815, 1.547, 12.593], [9.692, 4.565, 12.263], [2.138, 6.81, 7.431], [1.218, 0.669, 10.132], [9.638, 9.128, 9.612], [6.719, 1.532, 12.096], [1.36, 6.198, 12.729], [9.245, 4.48, 8.139], [2.243, 1.184, 7.821], [7.773, 6.522, 7.506], [9.026, 5.875, 11.682], [4.948, 7.498, 11.293], [9.147, 3.828, 6.631], [1.614, 5.299, 5.372], [3.68, 3.233, 11.282], [8.038, 7.598, 5.169], [1.598, 0.23, 5.419], [6.657, 4.666, 8.766], [1.607, 3.85, 6.177], [4.051, 5.562, 8.689], [10.165, 6.702, 6.535], [6.602, 9.758, 5.648], [7.471, 1.199, 10.763], [1.216, 6.734, 6.096], [9.124, 1.006, 11.038], [7.714, 8.526, 14.319], [5.176, 9.949, 9.531], [2.69, 1.112, 6.252], [7.328, 7.949, 12.887], [3.581, 6.786, 11.683], [9.541, 8.692, 11.147], [4.585, 8.824, 10.504], [1.553, 0.933, 13.955], [8.066, 5.465, 8.687], [4.938, 4.041, 10.666], [8.039, 8.852, 11.726], [8.619, 6.443, 6.133], [5.19, 9.317, 8.02], [2.451, 5.576, 8.443], [8.099, 9.102, 5.799], [5.161, 3.324, 21.66], [3.692, 6.825, 23.048], [2.396, 1.578, 23.422], [3.966, 3.414, 17.966], [4.838, 8.575, 23.473], [6.884, 5.078, 19.78], [3.202, 4.856, 15.194], [7.691, 3.326, 21.47], [1.111, 6.824, 17.733], [6.278, 5.075, 21.951], [1.027, 1.578, 21.948], [1.232, 1.594, 19.715], [9.455, 3.776, 18.398], [9.369, 1.986, 15.898], [1.028, 8.577, 21.945], [-0.163, 5.131, 17.136], [10.089, 1.575, 23.474], [2.525, -0.168, 19.326], [2.505, 7.729, 15.109], [2.397, 8.58, 23.42], [2.395, 5.081, 23.421], [3.691, -0.175, 23.05], [7.765, 3.239, 19.332], [3.906, 6.67, 17.842], [2.474, 3.197, 19.335], [6.363, -0.13, 17.885], [3.734, 1.533, 19.606], [5.843, 5.93, 15.255], [5.152, 8.699, 18.08], [2.441, 6.827, 21.463], [6.629, 7.346, 17.692], [4.836, 5.074, 23.473], [1.168, 8.548, 19.761], [7.646, 5.078, 23.427], [3.841, -0.044, 17.713], [5.146, 1.598, 18.085], [-0.089, 3.327, 21.661], [6.414, 8.596, 19.851], [-0.088, 6.827, 21.66], [10.09, 8.576, 23.473], [8.942, 6.826, 23.053], [8.902, 1.508, 19.508], [6.395, 1.613, 19.82], [4.114, 6.588, 15.826], [8.946, 8.601, 19.533], [-0.213, 8.487, 18.001], [3.69, 3.324, 23.051], [7.692, -0.174, 21.468], [9.134, 6.545, 18.043], [7.648, 1.578, 23.428], [7.693, 6.825, 21.469], [3.077, 3.212, 16.119], [9.76, 8.179, 16.01], [6.279, 1.577, 21.953], [4.727, 8.581, 16.083], [7.072, 1.037, 14.813], [1.717, 5.06, 19.776], [2.441, -0.173, 21.464], [5.163, -0.173, 21.661], [8.944, -0.175, 23.052], [-0.087, -0.174, 21.657], [1.026, 5.078, 21.947], [2.434, 6.922, 19.242], [4.838, 1.575, 23.478], [6.279, 8.576, 21.95], [7.824, -0.163, 19.311], [5.165, 6.825, 21.66], [8.941, 3.326, 23.054], [7.647, 8.579, 23.426], [7.656, 6.94, 19.355], [2.439, 3.327, 21.466], [10.088, 5.077, 23.475], [6.758, 2.853, 17.621], [2.618, 4.32, 11.927], [2.8, 9.7, 15.903], [0.894, 4.173, 13.56], [0.482, 5.488, 15.207], [7.698, 6.815, 15.89], [8.827, -0.134, 15.366], [9.081, -0.287, 17.594], [1.268, -0.432, 17.654], [4.021, 2.261, 12.457], [3.674, 8.629, 19.489], [7.523, 3.033, 15.615], [5.729, 7.967, 12.638], [1.723, 2.331, 14.801], [-0.18, 1.656, 17.848], [3.004, 0.198, 13.924], [4.569, 1.907, 15.832], [1.425, 3.386, 17.454], [5.241, 0.952, 13.656], [0.594, 7.534, 14.326]]}, "notes_on_the_results": {"known_limit": "Where our DFT code holds a lanthanide's 4f shell in the core, it uses pslibrary's PAW files with an added f projector. That projector was set by agreement with VASP, so a repeat in VASP isn't wholly independent. "}, "run_times": ["melt and quench of 2 cells with the learned potential PET-MAD, 64 runs (164 atoms): 2,499 to 4,549 s each on 4 vCPUs (AMD EPYC, Intel Xeon).", "r²SCAN relaxation in our DFT code, 127 runs (164 atoms): 147 to 1,082 s each on 16 vCPUs (AMD EPYC, Intel Xeon).", "HSE06 single point in our DFT code, 4 runs (164 atoms): 562 to 1,181 s each on 16 vCPUs (AMD EPYC, Intel Xeon)."]}